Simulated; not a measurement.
{"formula": "Sr2Au4In3Bi", "space_group": "P-4m2", "property": "optical response and colour of a metal", "method": {"name": "r²SCAN", "program": "dft", "known_error": "In our tests on 21 metals, its reflectance near 633 nm missed the measured one by 4 percentage points in the median, but by 19 to 28 in copper, TiN and AuAl₂, and in an earlier test by 38 in VN."}, "notes": ["The spectrum is that of independent particles, without local fields or spin–orbit coupling. The free electrons' damping isn't calculated, but taken as 0.1 eV. The transitions between bands are smeared by 0.1 eV, and their lifetimes, which would smooth peaks and dips, are left out.", "A reflectance is a flat surface's at normal incidence, and the colour is that of its mirror reflection in daylight. They and ε are means over polarisations. The film is free-standing and has that mean ε, and the sunlight is AM1.5G. The sphere is far smaller than the wavelength, and a value for a range is a mean over photon energy.", "r²SCAN puts the filled d bands of Au too high, so any transitions from them begin too low, in a true metal by some tenths of an eV.", "The lowest plasmon is taken as the first energy at which ε₁ rises through zero with an ε₂ under 2, or under 5 if that zero is sharp. The strongest peak of energy loss can lie far higher. Over 8 eV ε₁ often grazes zero, so the plasmon can be many eV wide, and another zero could have counted. Its energy hasn't been tested against measurement."], "structure": {"cell": {"a": 4.76, "c": 11.442}, "sites": [["Sr", "2g", 0, 0.5, 0.2369], ["Au", "1a", 0, 0, 0], ["Au", "1b", 0.5, 0.5, 0], ["Au", "2g", 0, 0.5, 0.6468], ["In", "1c", 0.5, 0.5, 0.5], ["In", "2g", 0, 0.5, 0.8804], ["Bi", "1d", 0, 0, 0.5]], "relaxed_in": "r²SCAN", "starting_structure": "a calculated one from the Alexandria database"}, "values": {"unscreened_plasma_energy_of_free_electrons_eV": 4.49, "least_unscreened_plasma_energy_over_polarisations_eV": 2.78, "polarisation_of_plasmon_and_onset": "across c", "lowest_plasmon_eV": 10.63, "interband_onset_eV": null, "reflectance_percent": {"450 nm": 49, "550 nm": 61, "633 nm": 65, "650 nm": 65}, "permittivity_at_633_nm": {"ε1": -11, "ε2": 14}, "interband_ε2": {"0.5 eV": 92, "0.75 eV": 53, "1 eV": 34, "1.25 eV": 25, "1.5 eV": 20, "2 eV": 13, "3 eV": 8.8, "5 eV": 6.1}, "plasmonic_quality_−ε1/ε2_at_633_nm": 0.76, "colour_CIELAB": {"L*": 83, "a*": 0, "b*": 10, "C*": 10}, "sunlight_absorbed_by_an_opaque_piece_percent": 32, "daylight_through_a_10_nm_film_percent": 36, "width_of_hyperbolic_range_eV": 0.0, "absorption_of_a_small_sphere_in_water_um2_per_um3": {"400 to 700 nm": 25, "700 to 1350 nm": 4.7}, "mean_interband_ε2_from_800_to_2500_nm": 40}, "ground_state": {"method": "r²SCAN", "program": "dft", "energy_above_hull_meV_per_atom": 77, "magnetic_order": "none"}, "notes_on_the_results": {"notes": ["The free electrons' plasma energy is 4.49 eV (5.1 across c and 2.8 along c). The plasmon is given for light polarised across c, where the crystal conducts best. With the transitions between bands, the lowest plasmon lies at 10.63 eV, where that polarisation's ε₁ rises through zero and ε₂, with the free electrons' part, is 1.1.", "For light polarised across c, the ε₂ of the transitions between bands is already over 1 at 0.3 eV, the lowest energy that is looked at, so no onset is given. A clear window, in which it stays under 1 just above the plasmon, is looked for only where the plasmon lies under 5 eV.", "At 633 nm, by axis, ε is −13 + 15i across c and −5.0 + 11i along c. Depending on the polarisation, it reflects 70% across c and 55% along c, a contrast of 15 points.", "The absorption of a small sphere of it in water has no strong, clear peak between 0.5 and 5 eV, but rises to 76 μm² per μm³ by 5 eV. The sphere's plasmon needs ε₁ near −3.5 and a small ε₂.", "From 3.67 eV to 3.84 eV, ε₁ is negative for one polarisation and positive for another, and that is the widest of several such stretches. But to count as hyperbolic it has to be larger in size than ε₂ in both, and no such range is 0.05 eV wide. Within that stretch it comes nearest at 3.76 eV, where ε is −2.5 + 6.1i across c and 0.34 + 7.8i along c."]}, "run_times": {"this_property": ["r²SCAN single point with independent-particle optics (10 atoms, 256 k-points, 128-point k-mesh for the optics, 160 bands, k·p interpolation between the k-points): 3.2 min on 4 vCPUs (AMD EPYC)."]}}